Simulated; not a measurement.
{"title": "Hydrogen abstraction by a radical, on α-cristobalite SiO₂(101) with 4.9 single silanols per nm²: first AlMe₃ monomer binds at O–H and loses Me as CH₄; and in this step the radical NH₂ takes a hydrogen from the grafted group's Me", "sort": "hydrogen abstraction by a radical", "process": "Steps of this sort occur in a plasma's half-cycle of atomic layer deposition. These molecules and this surface are one of many combinations that were calculated for comparison, and need not be a working process.", "equation": "O–AlMe₂* + NH₂ → O–AlMe(CH₂)* + NH₃", "notation": "A star marks what is bound to the surface. The atoms before a grafted atom count the surface's hydrogens that its ligands have taken, and it may be bonded to more. Me is methyl.", "surface": "α-cristobalite SiO₂(101) with 4.9 single silanols per nm², carrying the product of O–H* + AlMe₃ → O–AlMe₂* + CH₄. Its Al atom is bonded to one O and one OH of the face's own", "molecules": ["AlMe₃, trimethylaluminium (TMA)", "NH₂, amino radical"], "series": [{"series": "on several surfaces: first AlMe₃ monomer binds at X–H and loses Me as CH₄; and in this step the radical NH₂ takes a hydrogen from the grafted group's Me", "what_changes": "the surface", "here": "α-cristobalite SiO₂(101) with 4.9 single silanols per nm²"}, {"series": "on α-cristobalite SiO₂(101) with 4.9 single silanols per nm²: first MMe₃ binds at O–H and loses Me as CH₄; and in this step the radical NH₂ takes a hydrogen from the grafted group's Me", "what_changes": "the central atom M", "here": "Al"}, {"series": "on α-cristobalite SiO₂(101) with 4.9 single silanols per nm²: first AlL₃ binds at O–H and loses L as HL; and in this step the radical NH₂ takes a hydrogen from the grafted group's L", "what_changes": "the ligand L", "here": "Me"}, {"series": "on α-cristobalite SiO₂(101) with 4.9 single silanols per nm²: first a precursor of Al binds at O–H and loses Me as CH₄; and in this step the radical NH₂ takes a hydrogen from the grafted group's Me", "what_changes": "the rest of the precursor", "here": "AlMe₃ monomer"}, {"series": "on α-cristobalite SiO₂(101) with 4.9 single silanols per nm²: first AlMe₃ monomer binds at O–H and loses Me as CH₄; and in this step the radical R takes a hydrogen from the grafted group's Me", "what_changes": "the radical R", "here": "NH₂"}], "method": {"slab": "The slab was cut from the bulk crystal, with two sheets of tetrahedra. Its lowest layers are held at the bulk's places, and their cut bonds are capped with H. Its top was annealed with the learned potential PET-MAD-S 1.6, and r²SCAN+rVV10 then chose among several forms. The cell has r²SCAN+rVV10's own lattice constants. For this record DFT relaxed all but the 40 held atoms of the slab's 120 (AlSi₃₂C₂H₂₁O₆₄), in a periodic cell of 12.86 by 12.86 Å at 99° (1.63 nm²) that is 25 Å high. Any DFT that went into making the slab beforehand, as for its lattice constants, was done in our DFT code, another plane-wave PAW code.", "dft": "Plane-wave PAW DFT in VASP 6.6.1, with a cutoff of 500 eV, the Γ point alone, Gaussian smearing of 0.01 eV and a dipole correction. Each gas is one molecule in a box, at the same cutoff. The PAW datasets are VASP's Al, C_GW_new, H_GW, N_GW_new, O_GW_new and Si, whose projectors are applied in real space on slabs. Structures were converged on r²SCAN+rVV10's own forces, to 0.03 eV/Å unless a doubt says otherwise, by our optimiser, in which a learned potential only chooses the next point. Each energy is then a single point from a fresh start, with its total moment held at a whole number. Where a closed shell on a slab had orbitals that polarise easily, or a narrow gap, a start with opposed moments was tried too, and a triplet if that won, if the gap was narrow or, in r²SCAN+rVV10, if one atom had filled and empty levels close together. A molecule with a small gap was tried at other total moments. Other methods began from r²SCAN+rVV10's moments, and on a slab kept an open shell's total. The lowest state is given, and that search can miss a lower one. The values in HSE06-D3(BJ), rev-vdW-DF2 and RPBE are such single points on r²SCAN+rVV10's structures, and not those methods' own minima or saddles. RPBE has no dispersion term, so can put a state that dispersion binds, as it does a large adsorbed molecule, far too high. Short launches in RPBE start each run, seed its spins, and print the charges of r²SCAN+rVV10's orbitals, which they then hold still. Their energies and forces, of which VASP can warn, aren't used.", "search": "The radical was set down by rule at the 2 most open sites, and the path was sought in DFT from there, with no wider search. Each saddle has a negative curvature in DFT, and was followed down on both sides. Another path, or another reaction altogether, may exist.", "zero_point_terms": "They are harmonic, from the vibrations of 8 atoms at and around the reacting bonds, with all the others held. Each is for r²SCAN+rVV10's own states, and needn't suit a method whose value is between others. DFT's are from central differences of 0.03 Å, which soften the turning of an X–H, so that a free H₂'s or HF's reads up to about 200i cm⁻¹. "}, "known_errors": ["This sort of step hasn't been checked against measurements. Where 17 of our saddles' energies from the gas were set against experiments, mostly for small molecules on silicon and metals, r²SCAN+rVV10 was off by 0.38 eV on average (70% of their mean size), and too low in 16. On the same structures the error was 0.30 eV (55%) in rev-vdW-DF2, 0.28 eV (51%) in RPBE. These checks, and any counts of repeated searches, are from calculations in our DFT code, another code. On our DFT code's structures for 81 cases, VASP's barriers and energies differed from that code's by a mean 0.016 eV in r²SCAN+rVV10 (1.4% of their mean size), by 0.009 eV or less in HSE06-D3(BJ) and RPBE (under 1%), and by 0.031 eV in rev-vdW-DF2 (3%). In the 38 quickest of 64 cases that were repeated whole, r²SCAN+rVV10's values differed by a median 0.013 eV (1%). But three of those searches ended with another path or site, and had values up to fourfold, or 1.5 eV, apart.", "In our DFT code, a finer k-mesh moved barriers and reaction energies by under 0.01 eV on average (under 1%), and by 0.17 eV at most.", "Energies are electronic ones, extrapolated to no smearing, with no zero-point, thermal or entropy terms and no spin–orbit coupling. They hold for this slab and coverage, and the slab's size wasn't varied for this case."], "doubts": ["Some of these results are doubtful; see the notes after them."], "reacting_bonds": {"site_and_mechanism": "from a CH₃ bonded to one Al", "bonds_to_form": ["N121–H115"], "bonds_to_break": ["C113–H115"]}, "outcome": "One saddle was found on the path. The path's largest rise is from the path's end to the products apart.", "values": [{"quantity": "barrier", "definition": "The energy of the saddle less that of the path's start.", "eV": {"HSE06-D3(BJ)": 0.22, "rev-vdW-DF2": 0.09, "RPBE": 0.17}, "zero_point_term_to_add_eV": {"r²SCAN+rVV10": -0.08}}, {"quantity": "saddle's energy from the gas", "definition": "The energy of the saddle less that of the reactants apart. It's negative where the saddle lies below the gas's level.", "eV": {"HSE06-D3(BJ)": -0.1, "rev-vdW-DF2": -0.35, "RPBE": -0.01}, "zero_point_term_to_add_eV": {"r²SCAN+rVV10": 0.02}}, {"quantity": "reverse barrier", "definition": "The energy of the saddle less that of the path's end.", "eV": {"r²SCAN+rVV10": 0.59, "HSE06-D3(BJ)": 0.67, "rev-vdW-DF2": 0.46, "RPBE": 0.57}, "agreement": "The slab's 3 methods with dispersion span 0.21 eV, or 36% of r²SCAN+rVV10's value.", "zero_point_term_to_add_eV": {"r²SCAN+rVV10": -0.12}}, {"quantity": "largest rise", "definition": "Each method's own largest rise from one state to a later one, between the reactants and the products, among the states that it calculated. In r²SCAN+rVV10 it's from the path's end to the products apart.", "eV": {"r²SCAN+rVV10": 0.35, "HSE06-D3(BJ)": 0.34, "rev-vdW-DF2": 0.32, "RPBE": 0.17}, "agreement": "The slab's 3 methods with dispersion span 0.03 eV, or 9% of r²SCAN+rVV10's value.", "zero_point_term_to_add_eV": {"r²SCAN+rVV10": -0.08}}, {"quantity": "adsorption energy", "definition": "The energy of the path's start less that of the reactants apart. It's negative where the gas binds, before it reacts. That state is only where the aimed path led, and no other place was searched.", "eV": {"HSE06-D3(BJ)": -0.32, "rev-vdW-DF2": -0.43, "RPBE": -0.18}, "zero_point_term_to_add_eV": {"r²SCAN+rVV10": 0.1}}, {"quantity": "reaction energy", "definition": "The energy of the products apart less that of the reactants apart. It's negative where the step releases energy. The surface after was relaxed from this path's end, and may not be in its lowest form.", "eV": {"r²SCAN+rVV10": -0.43, "HSE06-D3(BJ)": -0.43, "rev-vdW-DF2": -0.48, "RPBE": -0.48}, "agreement": "The slab's 3 methods with dispersion agree on the sign, and span 0.05 eV, or 12% of r²SCAN+rVV10's value. RPBE, without dispersion, has the same sign as r²SCAN+rVV10.", "zero_point_term_to_add_eV": {"r²SCAN+rVV10": 0.06}}, {"quantity": "reaction energy before anything leaves", "definition": "The energy of the path's end less that of the reactants apart.", "eV": {"HSE06-D3(BJ)": -0.77, "rev-vdW-DF2": -0.8, "RPBE": -0.58}, "zero_point_term_to_add_eV": {"r²SCAN+rVV10": 0.14}}, {"quantity": "desorption energy of what leaves", "definition": "The energy of the products apart less that of the path's end. It includes the surface's relaxation afterwards, and no barrier to it was searched for.", "eV": {"r²SCAN+rVV10": 0.35, "HSE06-D3(BJ)": 0.34, "rev-vdW-DF2": 0.32, "RPBE": 0.1}, "agreement": "The slab's 3 methods with dispersion agree on the sign, and span 0.03 eV, or 9% of r²SCAN+rVV10's value. RPBE, without dispersion, has the same sign as r²SCAN+rVV10.", "zero_point_term_to_add_eV": {"r²SCAN+rVV10": -0.08}}], "rate_constants": {"about": "log₁₀ of rates in s⁻¹ over one saddle at one site, by harmonic transition-state theory. Each takes its method's energies, and r²SCAN+rVV10's quantum vibrations of the atoms that the zero-point terms cover, with those under 50 cm⁻¹ raised to that. The spread is that of the methods with dispersion. It isn't the whole error, since tunnelling, other paths, anharmonic motion and the other atoms' entropy are left out. None is given where a barrier is too low for the theory, or from a molecule that the method binds by under 3kT. They haven't been checked against measurements, and aren't rates of growth or etching.", "tables": [{"of": "From the gas over the saddle. It's for a free site and an ideal gas at 1 Torr, and holds while adsorbed molecules mostly desorb again. None is given where they would mostly fill the site.", "rates": [{"celsius": 100, "log10_per_second": {"r²SCAN+rVV10": 4.9, "HSE06-D3(BJ)": 3.8, "rev-vdW-DF2": null, "RPBE": 2.6}}, {"celsius": 200, "log10_per_second": {"r²SCAN+rVV10": 4.4, "HSE06-D3(BJ)": 3.5, "rev-vdW-DF2": null, "RPBE": 2.5}}, {"celsius": 300, "log10_per_second": {"r²SCAN+rVV10": 4.1, "HSE06-D3(BJ)": 3.3, "rev-vdW-DF2": null, "RPBE": 2.6}}, {"celsius": 400, "log10_per_second": {"r²SCAN+rVV10": 3.9, "HSE06-D3(BJ)": 3.2, "rev-vdW-DF2": null, "RPBE": 2.6}}]}, {"of": "From the path's start over the saddle. The molecule can desorb instead, so this doesn't rank gases by how readily they react. Another stretch of the step rises by more than this barrier, so the whole step can be slower.", "rates": [{"celsius": 100, "log10_per_second": {"r²SCAN+rVV10": 10.7, "HSE06-D3(BJ)": 10.3, "rev-vdW-DF2": null, "RPBE": null}}, {"celsius": 200, "log10_per_second": {"r²SCAN+rVV10": 10.9, "HSE06-D3(BJ)": 10.6, "rev-vdW-DF2": null, "RPBE": null}}, {"celsius": 300, "log10_per_second": {"r²SCAN+rVV10": 11.1, "HSE06-D3(BJ)": 10.9, "rev-vdW-DF2": null, "RPBE": null}}, {"celsius": 400, "log10_per_second": {"r²SCAN+rVV10": 11.3, "HSE06-D3(BJ)": 11.0, "rev-vdW-DF2": null, "RPBE": null}}]}, {"of": "Backwards from the path's end over the saddle. The molecule can desorb instead, so this doesn't rank gases by how readily they react.", "rates": [{"celsius": 100, "log10_per_second": {"r²SCAN+rVV10": 5.3, "HSE06-D3(BJ)": 4.2, "rev-vdW-DF2": 7.0, "RPBE": null}, "spread_in_decades": 2.8}, {"celsius": 200, "log10_per_second": {"r²SCAN+rVV10": 6.5, "HSE06-D3(BJ)": 5.7, "rev-vdW-DF2": 7.9, "RPBE": null}, "spread_in_decades": 2.2}, {"celsius": 300, "log10_per_second": {"r²SCAN+rVV10": 7.4, "HSE06-D3(BJ)": 6.7, "rev-vdW-DF2": 8.5, "RPBE": null}, "spread_in_decades": 1.8}, {"celsius": 400, "log10_per_second": {"r²SCAN+rVV10": 7.9, "HSE06-D3(BJ)": 7.4, "rev-vdW-DF2": 8.9, "RPBE": null}, "spread_in_decades": 1.5}]}]}, "notes": ["A separate search over sites and conformers found no product of this equation alone that lies more than 0.05 eV below this path's.", "HSE06-D3(BJ)'s exact exchange is on VASP's coarser grid (PRECFOCK = Fast). "], "states": {"about": "All of these are r²SCAN+rVV10's, unless a key names another method. An atom's number is its place in the cell, and a bonded neighbour is any atom within about 1.3 times the sum of the covalent radii, which at a saddle can be a mere contact. Energies count from the surface before the step, with any arriving gas far away. An imaginary wavenumber is from DFT's curvature along a direction that the optimiser's model gave, so its size is roughly a lower limit. Stiff vibrations are the harmonic ones above 1300 cm⁻¹, of the atoms around the reacting bonds alone. An atom's moment is that within its Voronoi cell. A slab's gap and edges are those of the whole thin slab at its k-points, surface states and underside included, so they aren't the material's own. Where a molecule has no bound empty level, its LUMO is a state of its box. The dipole is the whole cell's, and is positive where its positive end is on top. Bader's charges are from VASP's smooth valence density, in basins that critic2 found, and in tests lay up to 0.23 e from those of our DFT code (about 6% of Si's, and 10% of H's). ", "in_order": [{"state": "the surface before the step", "is": "a minimum", "lengths_Å": {"C113–H115": 1.1}, "stiff_vibrations_per_cm": [1456, 1465, 2983, 3054, 3065], "bonded_neighbours_Å": {"C113": "H114 1.10, H115 1.10, H116 1.10, Al112 1.96", "H115": "C113 1.10"}, "bader_charges_e": {"C113": -0.65, "H115": 0.01}, "gap_eV": {"r²SCAN+rVV10": 5.11, "HSE06-D3(BJ)": 5.93}, "band_edges_from_the_vacuum_eV": {"r²SCAN+rVV10": {"highest_filled": -6.67, "lowest_empty": -1.56}, "HSE06-D3(BJ)": {"highest_filled": -7.3, "lowest_empty": -1.37}}, "dipole_e_Å": -0.08}, {"state": "the arriving gas", "is": "a molecule of NH₂", "stiff_vibrations_per_cm": [1527, 3339, 3430], "bonded_neighbours_Å": {"N121": "H122 1.03, H123 1.03"}, "bader_charges_e": {"N121": -0.76}, "moments_muB": {"molecule": 1.0, "N121": 0.86}, "homo_lumo_gap_eV": {"r²SCAN+rVV10": 3.94, "HSE06-D3(BJ)": 5.16}}, {"state": "the path's start", "is": "a minimum", "lengths_Å": {"N121–H115": 2.37, "C113–H115": 1.1}, "stiff_vibrations_per_cm": [1421, 1436, 1523, 2992, 3074, 3096, 3396, 3496], "bonded_neighbours_Å": {"C113": "H114 1.09, H116 1.09, H115 1.10, Al112 1.96", "H115": "C113 1.10", "N121": "H122 1.02, H123 1.02"}, "bader_charges_e": {"C113": -0.62, "H115": -0.01, "N121": -0.89, "sum over the atoms from the gas": -0.01}, "moments_muB": {"cell": 1.0, "N121": 0.8}, "gap_eV": {"r²SCAN+rVV10": 2.13, "HSE06-D3(BJ)": 3.05}, "dipole_e_Å": 0.25}, {"state": "the saddle", "is": "a saddle", "lengths_Å": {"N121–H115": 1.39, "C113–H115": 1.24}, "angles_deg": {"C113–H115–N121": 162}, "imaginary_wavenumber_per_cm": 932, "stiff_vibrations_per_cm": [1346, 1421, 1529, 3032, 3097, 3416, 3519], "bonded_neighbours_Å": {"C113": "H116 1.10, H114 1.10, H115 1.24, Al112 1.96", "H115": "C113 1.24", "N121": "H122 1.02, H123 1.02"}, "bader_charges_e": {"C113": -0.74, "H115": 0.22, "N121": -1.05}, "moments_muB": {"cell": 1.0, "N121": 0.47, "C113": 0.29}, "gap_eV": {"r²SCAN+rVV10": 2.14, "HSE06-D3(BJ)": 3.09}, "dipole_e_Å": 0.21}, {"state": "the path's end", "is": "a minimum", "lengths_Å": {"N121–H115": 1.02, "C113–H115": 2.53}, "stiff_vibrations_per_cm": [1371, 1643, 1655, 3061, 3147, 3433, 3549, 3568], "bonded_neighbours_Å": {"C113": "H114 1.09, H116 1.09, Al112 1.93", "H115": "N121 1.02", "N121": "H122 1.01, H123 1.02, H115 1.02"}, "bader_charges_e": {"C113": -0.71, "H115": 0.45, "N121": -1.27}, "moments_muB": {"cell": 1.0, "C113": 0.75}, "gap_eV": {"r²SCAN+rVV10": 3.08, "HSE06-D3(BJ)": 3.83}, "dipole_e_Å": 0.23}, {"state": "the surface after the step", "is": "a minimum", "stiff_vibrations_per_cm": [1380, 3059, 3132], "bonded_neighbours_Å": {"C113": "H114 1.09, H116 1.09, Al112 1.95"}, "bader_charges_e": {"C113": -0.71}, "moments_muB": {"cell": 1.0, "C113": 0.69}, "gap_eV": {"r²SCAN+rVV10": 3.0, "HSE06-D3(BJ)": 3.76}, "band_edges_from_the_vacuum_eV": {"r²SCAN+rVV10": {"highest_filled": -6.18, "lowest_empty": -3.18}, "HSE06-D3(BJ)": {"highest_filled": -6.67, "lowest_empty": -2.92}}, "dipole_e_Å": -0.05}, {"state": "the leaving gas", "is": "a molecule of NH₃", "lengths_Å": {"N121–H115": 1.01}, "stiff_vibrations_per_cm": [1662, 1662, 3445, 3567, 3567], "bonded_neighbours_Å": {"H115": "N121 1.01", "N121": "H123 1.01, H115 1.01, H122 1.01"}, "bader_charges_e": {"H115": 0.41, "N121": -1.21}, "homo_lumo_gap_eV": {"r²SCAN+rVV10": 6.21, "HSE06-D3(BJ)": 6.75}}]}, "structures": {"about": "Positions in Å of the reacting groups and the atoms that hold them, with the vacuum along +z. The slab is periodic in its plane, so two bonded atoms may be printed a cell apart. The minima and saddles are r²SCAN+rVV10's.", "the path's start": "Al112 2.93 11.25 15.05; C113 3.02 12.93 16.06; H114 2.05 13.15 16.52; H115 3.25 13.74 15.36; H116 3.78 12.92 16.84; N121 2.47 15.81 16.21; H122 2.51 15.61 17.21; H123 3.41 16.14 15.96", "the saddle": "Al112 2.92 11.08 15.04; C113 3.06 12.45 16.44; H114 2.22 12.50 17.14; H115 3.04 13.58 15.93; H116 3.99 12.41 17.02; N121 3.04 14.96 15.77; H122 3.11 15.27 16.74; H123 3.96 15.10 15.35", "the path's end": "Al112 2.90 11.16 15.06; C113 2.90 12.63 16.31; H114 2.01 13.24 16.53; H115 3.40 15.11 16.26; H116 3.71 12.86 17.01; N121 2.79 15.88 15.98; H122 2.53 16.39 16.82; H123 3.34 16.51 15.40"}, "notes_on_the_results": {"doubts": ["The radical takes a hydrogen bond from a surface OH at the path's start and at its top saddle. "]}, "run_times": ["search for the lowest product with the learned potential PET-MAD and D3(BJ), 2 runs (123 to 125 atoms): 629 to 918 s each on 16 vCPUs (AMD EPYC).", "first guesses at the step's saddles with the learned potential PET-MAD and D3(BJ) (125 atoms): 530 s on 16 vCPUs (AMD EPYC).", "relaxations with a learned potential, and not DFT (120 atoms): 61 s on one shared H100.", "checks of the proposed structures with the learned potential PET-MAD and D3(BJ) (125 atoms): 47 s on 8 vCPUs (AMD EPYC).", "r²SCAN+rVV10 relaxation in VASP, with the learned potential PET-MAD choosing the steps (112 atoms): 765 s on 16 vCPUs (AMD EPYC).", "r²SCAN+rVV10 single point in VASP, after a rough start in RPBE, 14 runs (112 to 123 atoms): 269 to 1,022 s each on 32 vCPUs (AMD EPYC, Intel Xeon).", "r²SCAN+rVV10 relaxation of a molecule in VASP, with the learned potential PET-MAD choosing the steps, 3 runs (3 to 13 atoms): 90 to 1,055 s each on 8 vCPUs (AMD EPYC, Intel Xeon).", "r²SCAN+rVV10 single point of a molecule in VASP, after a rough start in RPBE, 3 runs (3 to 13 atoms): 98 to 290 s each on 8 vCPUs (AMD EPYC, Intel Xeon).", "r²SCAN+rVV10 relaxation in VASP, with the learned potential PET-MAD choosing the steps, 10 runs (119 to 120 atoms): 248 to 2,022 s each on 32 vCPUs (AMD EPYC, Intel Xeon).", "r²SCAN+rVV10 search for saddles and their ends in VASP, with the learned potential PET-MAD choosing the steps (123 atoms): 9,354 s on 32 vCPUs (AMD EPYC).", "rev-vdW-DF2 single point of a molecule in VASP, after a rough start in RPBE, 2 runs (3 to 4 atoms): 29 to 164 s each on 8 vCPUs (AMD EPYC).", "RPBE single point of a molecule in VASP, after a rough start in RPBE, 2 runs (3 to 4 atoms): 21 to 84 s each on 8 vCPUs (AMD EPYC, Intel Xeon).", "HSE06-D3(BJ) single point of a molecule in VASP, after a rough start in RPBE, 2 runs (3 to 4 atoms): 29 to 76 s each on 8 vCPUs (AMD EPYC, Intel Xeon).", "rev-vdW-DF2 single point in VASP, after a rough start in RPBE, 5 runs (119 to 123 atoms): 310 to 477 s each on 16 vCPUs (AMD EPYC, Intel Xeon).", "RPBE single point in VASP, after a rough start in RPBE, 5 runs (119 to 123 atoms): 222 to 437 s each on 16 vCPUs (AMD EPYC, Intel Xeon).", "HSE06-D3(BJ) single point in VASP, after a rough start in RPBE, 5 runs (119 to 123 atoms): 611 to 1,240 s each on 32 vCPUs (AMD EPYC, Intel Xeon).", "r²SCAN+rVV10 force constants by finite differences in VASP, 5 runs (119 to 123 atoms): 4,850 to 7,182 s each on 32 vCPUs (AMD EPYC, Intel Xeon).", "r²SCAN+rVV10 force constants by finite differences in VASP, 2 runs (3 to 4 atoms): 502 to 2,277 s each on 8 vCPUs (AMD EPYC, Intel Xeon)."]}